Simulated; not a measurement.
{"formula": "Nb3SeI3Br4", "space_group": "P3m1", "property": "orbital make-up of the electronic states", "method": {"name": "r²SCAN+rVV10, with Löwdin's projections of the states", "program": "our DFT code", "known_error": "In our tests on 61 crystals, our DFT code and VASP agreed within 0.05 eV on a centre and 1 point on a share nine times in ten, but another choice of orbitals often changes a share by 10 to 60% of itself, and typically moves a centre by 0.1 eV, or by 0.3 for an early metal's d and 0.7 for a metal's p."}, "notes": ["Our DFT code projects the states on free atoms' orbitals, made orthogonal by Löwdin's method, and our own script averages over energy, so counts and shares are approximate.", "A shell's centre is the mean energy of the middle 80% of its filled states, over all its element's atoms, and its marks are the means around their 10% and 90% points. Its count includes its share of the bonds, so a formally empty shell has one too.", "Energies are from the valence-band top, and states are counted down to −17 eV. A shell may have gaps between its marks, so its centre is a mean and needn't be a level. Weight in a distant band can pull a mark far out, and the centre too.", "The shares of the highest filled and the lowest empty state are means over any states that are degenerate with them. Those within 0.3 eV can differ, since a flatter band nearby can outweigh that state.", "The rest of the states lies in shells that aren't named, such as most elements' outer s, or in no orbital, as between the atoms. Most metals' empty p shells aren't projected on, so their neighbours' counts and shares take in part of that weight.", "These states are calculated without spin–orbit coupling, which would split Br 4p, I 5p and Se 4p."], "caution": "The crystal's structure or ground state is in some doubt; see the notes after the results.", "structure": {"cell": {"a": 7.386, "c": 6.589}, "sites": [["Nb", "3d", 0.1319, 0.8681, 0], ["Se", "1a", 0, 0, 0.2837], ["I", "3d", 0.5023, 0.4977, 0.2424], ["Br", "1b", "1/3", "2/3", 0.7967], ["Br", "3d", 0.8334, 0.1666, 0.746]], "relaxed_in": "r²SCAN+rVV10", "starting_structure": "a calculated one, made by putting other elements into a structure from the Materials Project or the Crystallography Open Database and relaxing it with the learned potential PET-OMat"}, "values": {"filled_shells": {"Nb 4d": {"electrons_per_atom": 4.1, "centre_eV": -2.28, "lower_mark_eV": null, "upper_mark_eV": -0.1}, "Se 4p": {"electrons_per_atom": 4.2, "centre_eV": -2.86, "lower_mark_eV": -4.6, "upper_mark_eV": -1.2}, "I 5p": {"electrons_per_atom": 5.2, "centre_eV": -2.5, "lower_mark_eV": -4.5, "upper_mark_eV": -0.7}, "Br 4p": {"electrons_per_atom": 5.2, "centre_eV": -3.81, "lower_mark_eV": -5.1, "upper_mark_eV": -2.0}}, "shares_within_0.3_eV_of_the_valence_band_top_percent": {"Nb 4d": 78, "I 5p": 12, "Se 4p": 4, "Br 4p": 3, "the rest": 2}, "shares_within_0.3_eV_of_the_conduction_band_bottom_percent": {"Nb 4d": 70, "Br 4p": 18, "I 5p": 7, "Se 4p": 1, "the rest": 4}, "shares_of_the_highest_filled_state_percent": {"Nb 4d": 78, "I 5p": 11, "Br 4p": 4, "Se 4p": 3, "the rest": 3}, "shares_of_the_lowest_empty_state_percent": {"Nb 4d": 72, "Br 4p": 15, "I 5p": 7, "Se 4p": 1, "the rest": 5}}, "ground_state": {"method": "r²SCAN+rVV10", "program": "our DFT code", "energy_above_hull_meV_per_atom": 14, "magnetic_order": "none"}, "notes_on_the_results": {"notes": ["Part of Nb 4d lies far down, among the s bands, which pull its lower mark down to −7.0 eV, so that isn't given as a value.", "The remaining notes are on the crystal's structure and ground state.", "At its size, the gap in r²SCAN+rVV10 is typically 20 to 40% too narrow, by our tests, and can be under half the real one."]}, "run_times": {"this_property": ["Our DFT code, r²SCAN+rVV10 single point with density of states (11 atoms, 5×5×5 k-mesh, 9×9×9 k-mesh for the density of states): 58 s on 16 vCPUs (Intel Xeon)."]}}